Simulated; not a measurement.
{"formula": "NbI3", "space_group": "C2/m", "property": "a calculation that gave no result", "of": {"calculation": "a fit to the energies of spin orders", "settings": {"transition": "Néel"}}, "method": {"name": "a fit to the energies of spin orders, for the crystal as relaxed in r²SCAN+rVV10", "program": "The DFT code for the ground state"}, "notes": ["The remaining notes are on the crystal's structure and ground state.", "Without a U, the gap in r²SCAN+rVV10 of a compound with moments on an open d shell can be several times too narrow.", "r²SCAN+rVV10 can choose the wrong magnetic order, or give one to a crystal that really has none."], "caution": "The crystal's structure or ground state is in some doubt; see the notes after the results.", "structure": {"cell": {"a": 7.213, "b": 12.468, "c": 6.467, "beta": 90.59}, "sites": [["Nb", "2a", 0, 0, 0], ["Nb", "2c", 0, 0, 0.5], ["I", "4i", 0.3247, 0, 0.2477], ["I", "8j", 0.1627, 0.1624, 0.7489]], "relaxed_in": "r²SCAN+rVV10", "starting_structure": "a calculated one from the Materials Project"}, "ground_state": {"method": "r²SCAN+rVV10", "program": "dft", "energy_above_hull_meV_per_atom": 39, "magnetic_order": "antiferromagnetic"}, "notes_on_the_results": {"notes": ["The calculation in r²SCAN+rVV10 gave no ordering temperature. The couplings were to be fitted to the energies of collinear orders. 16 runs were made, in cells of up to 32 atoms, of which 5 are left out, for moments that changed their sizes or directions. The k-meshes have 16 to 64 points. The order's distortion, which is averaged out of the structure, is left out of these runs too. It lowers the calculated order, so the model can understate that order's stability and its ordering temperature. That leaves too few to fix the couplings, so there are no values. Spins that turn over or change size with their order don't follow a Heisenberg model.", "The remaining notes are on the crystal's structure and ground state.", "In its magnetic order, a distortion strains the crystal by up to 0.3%, which is averaged out in the structure that is given."]}, "run_times": {"this_calculation": ["r²SCAN+rVV10 single point, 14 runs (spin-polarised): from 15 s (16 atoms, 36 k-points) to 2.1 min (32 atoms, 16 k-points) on 16 vCPUs (AMD EPYC), summing to 7.7 min.", "r²SCAN+rVV10 single point, 2 runs (8 atoms, 64 k-points, spin-polarised): 27 to 30 s each on 4 vCPUs (AMD EPYC).", "Together these used 2.1 vCPU-hours."]}}